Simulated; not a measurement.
{"formula": "Bi2Se", "space_group": "P-3m1", "property": "vacancy", "of": {"defect": "Bi vacancy", "charge": 0}, "method": {"name": "r²SCAN+rVV10 supercell, relaxed in a fixed cell", "program": "dft", "known_error": "In 25 pure metals the vacancy's energy was 0.3 eV from the measured one on average and up to 1.1 eV off; no alloy or metallic compound was checked, and of magnetic compounds only two oxides, whose O vacancies were 0.3 and 0.9 eV too high."}, "notes": ["An element's sites are numbered in the order in which the structure lists them.", "The values leave out spin–orbit coupling."], "caution": "The crystal's structure or ground state is in some doubt; see the notes after the results.", "values": {"formation_energy_with_its_atom_put_in_its_element_eV": null, "element_as": null, "change_of_net_moment_muB": null}, "structure": {"cell": {"a": 4.219, "c": 24.126}, "sites": [["Bi", "2c", 0, 0, 0.1301], ["Bi", "2d", "1/3", "2/3", 0.054], ["Bi", "2d", "1/3", "2/3", 0.2937], ["Bi", "2d", "1/3", "2/3", 0.5378], ["Se", "2c", 0, 0, 0.3616], ["Se", "2d", "1/3", "2/3", 0.7774]], "relaxed_in": "r²SCAN+rVV10", "starting_structure": "a calculated one from the Materials Project"}, "ground_state": {"method": "r²SCAN+rVV10", "program": "dft", "energy_above_hull_meV_per_atom": 58, "magnetic_order": "none"}, "notes_on_the_results": {"notes": ["Its energy isn't settled. Of the 65 atoms over 5.2 Å away, it moves 1 by more than the 0.5 Å that is allowed. The largest such move is Bi's 0.57 Å, so the supercell may be too small for it, or the crystal unstable. In a supercell of 84 atoms that repeats every 11.2 Å, the calculation gave 0.56 eV for the vacancy on Bi4, against rhombohedral Bi (space group R-3m). The vacancy is set against the supercell relaxed without it, which lies 0.08 eV under the undistorted crystal. A lone vacancy's energy in this crystal may be very different, so nothing here counts as a value. A learned potential (PET-OMat) gave DFT its first guess.", "The remaining notes are on the crystal's structure and ground state.", "Learned potentials relaxed some other structures of this formula and put them higher, and DFT didn't calculate them, so one may still be lower."]}, "run_times": {"this_property": ["The learned potential PET-OMat, relaxations of a supercell with a vacancy (83 atoms, 4 defect positions): 1.9 min on 16 vCPUs (AMD EPYC).", "r²SCAN+rVV10 relaxation in a fixed cell, 6 runs (83 atoms, 12 k-points): from 4.7 min (6 steps) to 14 min (18 steps) on 16 vCPUs (AMD EPYC), summing to 53 min.", "r²SCAN+rVV10 relaxation in a fixed cell, 2 runs (12 k-points): 9 s (84 atoms, 6 steps) and 14 s (83 atoms, 10 steps) on one H100 GPU.", "r²SCAN+rVV10 single point, 2 runs (12 atoms): 46 s (84 k-points) and 1.8 min (504 k-points) on 4 vCPUs (Intel Xeon).", "r²SCAN+rVV10 single point, 5 runs: from 93 s (83 atoms, 12 k-points) to 14 min (84 atoms, 72 k-points) on 16 vCPUs (AMD EPYC), summing to 38 min.", "r²SCAN+rVV10 single point (83 atoms, 12 k-points): 6 s on one H100 GPU.", "Together these used 25 vCPU-hours and 30 s of an H100.", "Its runs, timed or not, include those on the perfect crystal, but not any shared ones behind its element's energy."]}}